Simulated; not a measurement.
{"formula": "NiTa2O6", "space_group": "P4_2/mnm", "property": "each d shell's own U and V, and the gap and moments with them", "method": {"name": "linear response for U and V, starting from the crystal as relaxed in r²SCAN+U (U = 2.4 eV on Ni)", "program": "dft", "settings": {"element": "Ni"}, "run_in": "PBEsol+U+V", "as_run": ["The DFT code calculated U and V by linear response in PBEsol, in the ground state's magnetic order and with no atom moved, and repeated that until they were self-consistent."], "by_quantity": ["band gap, spin moment of Ni: PBEsol with its own U and V"], "in_general": "U, the repulsion within a d shell, and V, that with the ligands' p shells, come from their occupations' response to shifted levels, self-consistently in PBEsol, on the ground state's structure and magnetic order. A U belongs to its functional and orbitals, here the 2+ ions'. Gaps missed measured ones by 0.7 eV on average. A 3d oxide's valence top can be falsely O p, as in LiCoO₂. The DFT code calculates the states, their responses and each U and V. Our own scripts take means, gaps and orbitals' shares from its outputs, and the middle of any V that it gives only as a range.", "caveats": ["U and V are calculated, but the orbitals on which they act were chosen here partly for giving gaps nearer to some measured ones, perhaps including this crystal's."]}, "notes": ["The DFT code calculated U and V by linear response in PBEsol, in the ground state's magnetic order and with no atom moved, and repeated that until they were self-consistent."], "structure": {"cell": {"a": 4.73, "c": 9.114}, "sites": [["Ni", "2a", 0, 0, 0], ["Ta", "4e", 0, 0, 0.3314], ["O", "4f", 0.31, 0.31, 0], ["O", "8j", 0.2971, 0.2971, 0.3255]], "relaxed_in": "r²SCAN+U (U = 2.4 eV on Ni)", "starting_structure": "a measured one from the Crystallography Open Database"}, "values": {"mean_U_by_linear_response_in_eV": 8.23, "mean_V_to_the_ligands_by_linear_response_in_eV": 1.06, "band_gap_by_PBEsol+U+V_in_eV": 3.65, "largest_moment_of_an_atom_by_PBEsol+U+V_in_μB": 1.72, "d_share_of_the_valence-band_top_by_PBEsol+U+V_in_%": 1}, "notes_on_the_results": {"notes": ["U: Ni 8.23 and Ta 3.75 eV. V: Ni–O 1.17 eV at 2.07 Å and 1.01 eV at 2.09 Å; Ta–O 1.02 eV at 1.97 Å and 0.95 to 1.10 eV at 1.99 Å.", "Raising the d levels of one Ni atom drives electrons out of its shell at 0.0583 per eV with the potential held, and at 0.0404 once the other electrons have responded. U is roughly the difference of those two rates' reciprocals.", "Occupations of the natural d orbitals, out of 1: Ni, 8.19 electrons, majority 1.00 × 5 and minority 0.99 × 3, 0.11 × 2; Ta, 2.62 electrons, 0.33 × 2, 0.23 × 2, 0.19 of each spin.", "Band gap: U and V give 3.65 eV, the same U alone gives 3.41 eV, and plain PBEsol gives 1.25 eV.", "Moments within atomic spheres, with U and V, with the same U alone and with neither, in turn: Ni 1.72, 1.75 and 1.52 μB.", "Within 0.3 eV of the k-mesh's band edges, the valence band is 99% O p, and the conduction band 83% Ta d, 7% Ni d and 6% O p. Here d is counted on the 2+ ions' orbitals. So large a U sinks the filled d levels too far: the top came out mostly O p even in oxides whose real top is a 3d shell's, such as LiCoO₂, so this can't show whether the real top is d or p."]}, "run_times": {"this_calculation": ["PBEsol+U+V self-consistent Hubbard parameters by DFPT with ground states and bands (36 atoms, 12 k-points, 2-point q-mesh, spin-polarised): 16 min on 60 vCPUs (AMD EPYC)."]}}